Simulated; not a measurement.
{"formula": "La4Ga3Si", "space_group": "Pmm2", "property": "relaxed structure and formation energy", "method": {"name": "r²SCAN", "program": "dft", "known_error": "On alloys and other crystals with few anions or none in our tests, it missed measured formation enthalpies by 0.05 eV per atom and volumes by 1.5% on average. Its competing phases and elements may have used any of our builds. Put on one zero, their energies agreed within 0.13 meV per atom in nine of ten, but about one magnetic run in fifty ended in another state."}, "notes": ["A learned potential took the relaxation's first steps, and DFT finished it. No distortion of lower symmetry was looked for, except any that an order of spins or orbitals brings, so the crystal may be unstable against one.", "The hull is built from a list of measured and predicted phases of these elements, in the same method. Most of those were relaxed by a learned potential and then loosely by DFT, which in a few left the potential's cell as it was.", "The states at the Fermi level are averaged over about 0.1 eV.", "A label such as La1 counts that element's sites, in the structure's order.", "The formation energy is relative to double hcp La, α-Ga and diamond Si.", "Our list of phases has no other structure of this formula, so none was compared."], "caution": "Some of these results are doubtful; see the notes after them.", "structure": {"cell": {"a": 4.186, "b": 4.574, "c": 11.522}, "sites": [["La", "1a", 0, 0, 0], ["La", "1b", 0, 0.5, 0.4977], ["La", "1c", 0.5, 0, 0.7204], ["La", "1d", 0.5, 0.5, 0.214], ["Ga", "1a", 0, 0, 0.2911], ["Ga", "1b", 0, 0.5, 0.7932], ["Ga", "1c", 0.5, 0, 0.4261], ["Si", "1d", 0.5, 0.5, 0.925]], "relaxed_in": "r²SCAN", "before_relaxation": {"source": "a calculated one from the Alexandria database", "space_group": "Pmm2", "cell": {"a": 4.166, "b": 4.542, "c": 11.592}, "sites": [["La", "1a", 0, 0, 0], ["La", "1b", 0, 0.5, 0.4994], ["La", "1c", 0.5, 0, 0.7198], ["La", "1d", 0.5, 0.5, 0.2138], ["Ga", "1a", 0, 0, 0.2891], ["Ga", "1b", 0, 0.5, 0.7931], ["Ga", "1c", 0.5, 0, 0.427], ["Si", "1d", 0.5, 0.5, 0.9272]]}}, "values": {"formation_energy_eV_per_atom": -0.733, "energy_above_hull_meV_per_atom": 3, "cohesive_energy_eV_per_atom": 4.35, "band_gap_eV": 0.0, "states_at_fermi_level_per_eV_per_atom": 0.62, "unenhanced_sommerfeld_coefficient_mJ_per_K2_per_mol_of_atoms": 1.46, "density_g_per_cm3": 5.97, "volume_Å3_per_atom": 27.57, "magnetic_order": "ferromagnetic", "kind_of_order_is_decided_in_this_method": false, "net_moment_μB_per_formula_unit": 1.37, "dimensions_of_bonding": 3, "is_polar": true, "nearest_neighbours_Å": {"Ga–Si": 2.59, "Ga–Ga": 2.61, "La–Ga": 3.21, "La–Si": 3.22}, "neighbours": {"La1": "4 Si at 3.22 Å, 3 Ga (2 at 3.30 and 1 at 3.35 Å) and 6 La (2 at 3.84 and 4 at 3.96 Å)", "La2": "7 Ga (4 at 3.21, 2 at 3.30 and 1 at 3.40 Å) and 6 La (2 at 3.88 and 4 at 4.02 Å)", "La3": "5 Ga (4 at 3.21 and 1 at 3.39 Å), 2 Si at 3.28 Å and 6 La (2 at 3.84 and 4 at 4.02 Å)", "La4": "6 Ga (4 at 3.22 and 2 at 3.35 Å), 1 Si at 3.33 Å and 6 La (2 at 3.88 and 4 at 3.96 Å)", "Ga1 and Ga3": "2 Ga at 2.61 Å (107° apart) and 7 La at 3.21 to 3.39 Å", "Ga2": "2 Si at 2.59 Å (108° apart) and 7 La (4 at 3.21, 2 at 3.30 and 1 at 3.40 Å)", "Si": "2 Ga at 2.59 Å (108° apart) and 7 La (4 at 3.22, 2 at 3.28 and 1 at 3.33 Å)"}, "lowest_mixture_of_other_formulas": [{"formula": "LaGa", "space_group": "Cmcm", "share_of_atoms": 0.5, "formation_energy_eV_per_atom": -0.69, "structure_is_from": "the Materials Project"}, {"formula": "La2GaSi", "space_group": "P2_1/m", "share_of_atoms": 0.5, "formation_energy_eV_per_atom": -0.782, "structure_is_from": "Alexandria"}], "energy_above_that_mixture_meV_per_atom": 3}, "notes_on_the_results": {"notes": ["The relaxed crystal is itself among the listed phases, one from Alexandria.", "The magnetic order is undecided, since the lowest states are too close to rank with confidence. DFT often gives a metal weak moments that the real one lacks, so this one's may not be real."]}, "run_times": {"relaxation_and_ground_state": ["The learned potential PET-MAD, first guess at the structure, which DFT may not use (8 atoms): 11 s on 4 vCPUs (AMD EPYC).", "r²SCAN single point, 4 runs (8 atoms): from 13 s (168 k-points, light settings) to 41 s (168 k-points, spin-polarised, light settings) on 4 vCPUs (AMD EPYC), summing to 2.0 min.", "r²SCAN single point, 11 runs (spin-polarised): from 18 s (16 atoms, 72 k-points, light settings) to 57 s (16 atoms, 216 k-points) on 16 vCPUs (AMD EPYC), summing to 6.1 min.", "r²SCAN relaxation (8 atoms, 160 k-points, spin-polarised, 5 steps): 36 s on 16 vCPUs (AMD EPYC).", "r²SCAN single point with band energies (8 atoms, 432 k-points, bands at 186 k-points, spin-polarised): 53 s on 16 vCPUs (AMD EPYC).", "Together these used 2.2 vCPU-hours."]}}